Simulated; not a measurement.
{"formula": "Li2Pb9(P4O13)2(P2O7)2", "space_group": "P-1", "property": "effective masses", "method": {"name": "r²SCAN without spin–orbit coupling or phonons, as the bare bands' conductivity masses, averaged over each edge's carriers at 300 K", "program": "The DFT code and BoltzTraP2 26.3.1"}, "notes": ["A carrier's mass is the harmonic mean over directions.", "The distance to the next band is the least at one k-point, among the states within 0.1 eV of the edge.", "A density-of-states mass gives the effective density of states at 300 K, and can lie under the conductivity mass where a band isn't parabolic.", "Spin–orbit coupling on its heavy atoms can change the masses markedly.", "Coordinates of k are in the reciprocal axes of the conventional cell.", "The remaining notes are on the crystal's structure and ground state.", "The gap in r²SCAN is typically 20 to 30% too narrow, by our tests.", "With spin–orbit coupling a gap in r²SCAN is usually too narrow, so it needn't be nearer the real one than the gap without."], "caution": "Some of these results are doubtful; see the notes after them.", "structure": {"cell": {"a": 7.367, "b": 7.736, "c": 15.548, "alpha": 80.48, "beta": 85.95, "gamma": 79.95}, "sites": [["Li", "2i", -0.0053, 0.4811, 0.3101], ["Pb", "1a", 0, 0, 0], ["Pb", "2i", 0.1617, 0.9745, 0.2498], ["Pb", "2i", 0.2381, 0.6399, 0.4955], ["Pb", "2i", 0.3896, 0.3077, 0.0073], ["Pb", "2i", 0.4164, 0.6817, 0.751], ["P", "2i", 0.0348, 0.6045, 0.878], ["P", "2i", 0.1847, 0.0387, 0.5903], ["P", "2i", 0.2044, 0.6365, 0.1497], ["P", "2i", 0.2753, 0.2652, 0.4257], ["P", "2i", 0.3242, 0.042, 0.8411], ["P", "2i", 0.3894, 0.265, 0.6746], ["O", "2i", 0.0005, 0.1453, 0.6102], ["O", "2i", 0.0377, 0.659, 0.7801], ["O", "2i", 0.0398, 0.5845, 0.1], ["O", "2i", 0.0913, 0.3906, 0.4274], ["O", "2i", 0.1015, 0.2626, 0.0752], ["O", "2i", 0.1381, 0.6485, 0.2432], ["O", "2i", 0.1508, 0.9847, 0.8176], ["O", "2i", 0.204, 0.842, 0.6146], ["O", "2i", 0.2267, 0.5654, 0.9149], ["O", "2i", 0.2361, 0.8179, 0.1016], ["O", "2i", 0.2461, 0.0801, 0.4906], ["O", "2i", 0.2597, 0.4313, 0.6433], ["O", "2i", 0.3094, 0.088, 0.9329], ["O", "2i", 0.3275, 0.205, 0.3382], ["O", "2i", 0.3403, 0.0954, 0.6414], ["O", "2i", 0.3503, 0.2261, 0.7781], ["O", "2i", 0.3706, 0.4921, 0.1381], ["O", "2i", 0.4082, 0.7401, 0.3426], ["O", "2i", 0.4232, 0.3402, 0.4641], ["O", "2i", 0.5039, 0.0938, 0.1742]], "relaxed_in": "r²SCAN", "starting_structure": "a measured one from the Crystallography Open Database"}, "values": {"electron_mass_mₑ": 1.4, "electron_masses_by_direction_mₑ": {"at 15° from a": 0.92, "at 24° from the normal to the ac plane": 1.6, "at 13° from the normal to the ab plane": 1.9}, "electron_density_of_states_mass_mₑ": 1.2, "effective_density_of_conduction_states_at_300_K_per_cm3": 3.3e+19, "conduction_bottom_at": "zone-boundary point k = (0.5, 0.5, 0.5)", "distance_to_the_next_conduction_band_eV": 0.23, "hole_mass_mₑ": 16, "hole_masses_by_direction_mₑ": {"at 8° from the normal to the bc plane": 10, "at 22° from [011]": 22, "at 17° from [01−1]": 24}, "hole_density_of_states_mass_mₑ": 7.8, "effective_density_of_valence_states_at_300_K_per_cm3": 5.5e+20, "valence_top_at": "zone-boundary point k = (0.5, 0.5, 0)", "distance_to_the_next_valence_band_eV": 0.0}, "ground_state": {"method": "r²SCAN", "program": "dft", "energy_above_hull_meV_per_atom": 3, "magnetic_order": "none"}, "notes_on_the_results": {"notes": ["The remaining notes are on the crystal's structure and ground state.", "The ground state's band edges weren't searched for again with spin–orbit coupling, so its gap with that may be too wide."], "on_the_method": {"known_error": "We have no test on bands as narrow as its holes', whose masses depend strongly on the functional, and whose real carriers often hop as small polarons."}}, "run_times": {"this_property": ["r²SCAN single point with band energies, 5 runs (63 atoms, 12 k-points): from 51 s (bands at 38 k-points) to 3.2 min (bands at 320 k-points) on 16 vCPUs, summing to 11 min.", "BoltzTraP2, band interpolation and Boltzmann transport (63 atoms, 10 bands, 343 irreducible k-points): 6 s on 4 vCPUs (Intel Xeon).", "Together these used 3.0 vCPU-hours."]}}